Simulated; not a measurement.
{"fragment": "Sc(C2H5)Br2", "formula": "ScC2H5Br2", "face": "Al₃Sc(111)", "about": "Part of a network of reactions for the thermal atomic layer deposition of Al3Sc on itself. The slab was cut from the crystal at rev-vdW-DF2's lattice (a = 4.094 Å), and is 7.3 Å thick, with its lowest 50% of atoms held and Al and Sc outermost. In rev-vdW-DF2 it had the lowest surface energy of 9 endings of 5 low-index faces that aren't polar, each in its smallest cell, at chemical potentials midway between those of the film's equilibria with its two neighbouring solids. In rev-vdW-DF2's tests of this slab with Cl, CO and an adatom, a finer k-mesh than the energies' moved an energy of adsorption by up to 0.03 eV (2.3%), a wider cell (where the site was the same) by 0.04 eV (2.8%), and more held layers by 0.11 eV (7.6%), where the percentages are of those energies' mean size.", "method": "Plane-wave PAW DFT. rev-vdW-DF2 made the structures and vibrations, from starts that learned potentials proposed, and r²SCAN+rVV10, optB88-vdW and RPBE are single points on those structures. optB88-vdW is close kin to rev-vdW-DF2, so their agreement shows little, and RPBE has no dispersion, so it binds large fragments too weakly. A star marks what is adsorbed. Each fragment is alone in its cell on a clean face, where a film that grows is crowded and rough. Energies are electronic, with no zero-point energy unless they say so. The slab is Al48Sc16, with its lowest 32 atoms held, in a cell of 1.16 nm² by 25 Å, with a dipole correction. Its k-mesh is 2×2 shifted for structures and 3×3 shifted for energies, which are extrapolated from a Gaussian smearing of 0.2 eV. Each energy had a search for lower electronic states. rev-vdW-DF2's also tested for a magnet, and the other methods have spin only where it found one. Free molecules and solids were relaxed in rev-vdW-DF2 too, in cells and meshes of their own, and each method has one cutoff for them and the slab. Atoms count as bonded within 1.22 times the sum of their covalent radii plus 0.1 Å, and hollows of different stacking aren't told apart. Wavenumbers are with the slab held still, so by the reduced mass the stretch of a bond to one of its atoms is too low, by up to about half where that atom is much the lighter.", "search": "The learned potential PET-MAD relaxed 112 starts, which were made by docking it at random sites. It then tried 96 changes to the lowest. Another learned potential relaxed 144 more starts. DFT relaxed 5 of the proposed structures.", "known_errors": ["Against 9 binding energies of H, O and small molecules on Ru, Rh and Ir, derived from measurements, the mean absolute error was 0.33 eV (29% of the mean size) in rev-vdW-DF2, 0.49 (43%) in r²SCAN+rVV10, 0.33 (29%) in optB88-vdW and 0.29 (25%) in RPBE. In rev-vdW-DF2, all of them were too strong. RPBE's error is mostly that of NH₃ and two alkanes, which it binds too weakly or not at all. In rev-vdW-DF2, 7 differences between them of over 0.2 eV (0.61 on average) were 25% off, and 100% had the right sign. So rev-vdW-DF2 missed our pass mark (0.2 eV and 25%, with differences under 50% off and 85% right in sign). Trends between faces are barely tested. No measured case had a halogen, a precursor or a large ligand, or was on Mo or a compound.", "In all 26 whole reactions that were checked against tabulated enthalpies (of metal halides, carbonyls and RuO₄), all four methods put the way from the gaseous precursor to the film too far uphill, by a mean 1.6 to 1.9 eV a molecule (47% to 57% of the mean size). Their spread doesn't show this error, and how it's shared among the steps is unknown.", "A random 75 early fragments were searched again, about three times as hard and from another seed. In rev-vdW-DF2 that found a state over 0.1 eV lower (3% of a mean formation energy) in 6 of them, by at most 0.8 eV. The larger ones among them had had about 50 to 65 starts on PET-MAD, where later ones have 112."], "first_starts_that_became_something_else_on_PET-MAD": {"ScBr2* + C2H5*": 2}, "formation_energy_eV": {"reaction": "Sc(solid) + 2 HBr(g) + 2 CH4(g) → Sc(C2H5)Br2* + 2.5 H2(g)", "rev-vdW-DF2": -4.23, "r²SCAN+rVV10": -4.45, "optB88-vdW": -4.48, "RPBE": -2.76, "range": "1.72 eV, 43% of their mean size (0.25 eV without RPBE)", "signs": "agree"}, "in_rev-vdW-DF2": {"bonded": "Sc to 3 Al and 1 Sc; Br to 1 Sc (×2); C to 1 Sc; H to 1 Sc", "bonds_to_the_slab_Å": {"Sc1–Al(s)": [2.81, 2.83, 2.93], "Sc1–Sc(s)": [3.51], "Br2–Sc(s)": [2.77], "Br3–Sc(s)": [2.72], "C4–Sc(s)": [2.56], "H5–Sc(s)": [2.24]}, "own_bonds_Å": {"Sc1–Br2": 2.67, "Sc1–Br3": 2.72, "Sc1–C4": 2.27, "Sc1–C7": 2.7, "C4–C7": 1.53}, "bader_charge_e": -0.49, "bader_charges_e": {"Sc1": 1.49, "Br2": -0.69, "Br3": -0.69, "C4": -0.5, "C7": -0.02}, "work_function_eV": {"clean": 4.43, "with_it": 4.35}, "d_band_centre_of_the_bonded_atoms_when_clean_eV": 1.95, "largest_move_of_a_slab_atom_Å": 0.33, "wavenumbers_cm-1": "31 39 51 64 79 86 102 112 140 175 193 215 234 260 339 519 853 904 965 1135 1195 1359 1379 1403 1475 2782 2796 2863 2937 2997", "poses_and_their_eV_above_it_on_the_structures_mesh": [["Sc to 3 Al and 1 Sc; Br to 1 Sc (×2); C to 1 Sc; H to 1 Sc", 0.0], ["Sc to 3 Al and 1 Sc; Br to 1 Sc (×2); C to 1 Sc; H to 1 Sc", 0.04], ["Sc to 3 Al; Br to 1 Sc (×2); C to 1 Sc", 0.12]], "structure_Å": "Sc1 0.00 0.00 1.92; Br2 2.22 -1.24 2.73; Br3 0.23 2.60 2.69; C4 -1.78 -1.28 2.49; H5 -2.70 -1.87 2.28; H6 -1.08 -2.05 2.89; C7 -2.11 -0.25 3.58; H8 -2.91 0.42 3.26; H9 -2.39 -0.71 4.54; H10 -1.25 0.42 3.85; Sc(s) -2.58 -1.52 0.08; Al(s) 0.21 -1.77 -0.28; Al(s) -1.42 1.04 -0.27; Al(s) 1.76 1.00 -0.21; Sc(s) 3.02 -1.54 0.10; Sc(s) 0.20 3.37 0.08"}, "run_times": ["a search for a fragment's poses with the learned potential PET-MAD (74 atoms): 494 s on 16 vCPUs (AMD EPYC).", "relaxations with a learned potential, and not DFT (74 atoms): 22 s on one shared H100.", "rev-vdW-DF2 relaxation of a slab, 6 runs (64 to 74 atoms): 17 to 331 s each on 16 vCPUs (AMD EPYC, Intel Xeon).", "rev-vdW-DF2 single point on a slab, with a search for lower electronic states, 3 runs (64 to 74 atoms): 14 to 169 s each on 16 vCPUs (AMD EPYC).", "r²SCAN+rVV10 single point on a slab, with a search for lower electronic states, 2 runs (64 to 74 atoms): 59 to 96 s each on 16 vCPUs (AMD EPYC).", "optB88-vdW single point on a slab, with a search for lower electronic states, 2 runs (64 to 74 atoms): 23 to 82 s each on 16 vCPUs (AMD EPYC, Intel Xeon).", "RPBE single point on a slab, with a search for lower electronic states, 2 runs (64 to 74 atoms): 12 to 94 s each on 16 vCPUs (AMD EPYC, Intel Xeon).", "rev-vdW-DF2 force constants of an adsorbate by finite differences in the DFT code, 2 runs (74 atoms): 269 to 378 s each on 16 vCPUs (AMD EPYC, Intel Xeon)."]}